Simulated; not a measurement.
{"property": "hyperfine couplings of a paramagnetic defect, as ESR and ENDOR would see them", "host": "rutile GeO₂", "formula": "GeO2", "defect": "Mo on a site of Ge", "symbol": "Mo_Ge", "charge": 1, "spin_S": "1/2", "method": "Every coupling is calculated by DFT, and not measured, in the plane-wave PAW program VASP 6.6.1 (a patched build), with the tensors as in Szász, Hornos, Marsman and Gali (Phys. Rev. B 88, 075202). Each is under its method's name: the screened hybrid HSE06; DD-PBE0, an unscreened hybrid with a share of 1/ε∞ = 0.249 of exact exchange (with ε∞ from r²SCAN in our DFT code); the meta-GGA r²SCAN; or the GGA PBEsol. With less exact exchange a trapped carrier tends to spread further. The cell has 144 sites, on r²SCAN's lattice from our DFT code, with the Γ point alone, a cutoff of 400 eV and the PAW files Ge_d_GW, Mo_sv_GW and O. The starting structure and the spin came from an earlier search over sites, shapes and spins, in r²SCAN and HSE06 in our DFT code. HSE06 relaxed it at that spin, aiming at forces under 0.05 eV/Å. Each method was then made self-consistent at that one structure and spin, from HSE06's orbitals. The contact term includes VASP's perturbative term for the core's polarisation at Mo and O, which VASP finds with a GGA's potential in every method. It leaves out the frozen core's polarisation at Ge. The calculation is scalar-relativistic, with no spin–orbit coupling, and so has no g shift and no orbital term. It has no vibrations either. Nuclear spins, moments and abundances are from EasySpin's table, after Stone (IAEA INDC(NDS)-0658 and 0650).", "lab_check": "For transition-metal guests' own nuclei, the method missed its check against 28 measured couplings: HSE06's median error in a coupling's size was 39%, with 8 within 30%. DD-PBE0's was 39%, r²SCAN's 51% and PBEsol's 48%. Even the 16 d³ and d⁵ ions of V to Fe, which have little orbital moment, were all too small in size in HSE06, by 30 to 57%. The 5 d⁷ and d⁸ ions of Co, Ni and Cu, whose orbital term is left out, were all too large, by 15 to 216%. For nuclei other than transition-metal guests' own, the method passed its check against 73 measured couplings of 45 centres: HSE06's median error in a coupling's size was 7%, with 65 within 30%. DD-PBE0's was 7%, r²SCAN's 10% and PBEsol's 19%. HSE06's median error in 16 measured quadrupole couplings' sizes was 8%, and 58 of 71 centres had the point group of their source's model. Signs weren't checked, and many of the measured values were read from abstracts or from others' tables. Another 8 measured centres have no finished calculation.", "known_error": "In tests in HSE06 on a few centres, the largest coupling of the atom with the most spin changed by up to 7% in a cell twice as large (5 centres, in SiC, AlN, Si₃N₄ and HfO₂), by up to 3% with a higher cutoff and finer grids (9 centres), and by under 1% when relaxed further (10). In the first two of those tests, weaker couplings changed by up to 11% and 6%. All of those were at the Γ point. For five more centres in smaller cells of InGaZnO₄, In₂O₃ and ZnO, three of them at a mean-value point, the higher cutoff and finer grids changed none by over 4%. In narrower gaps the spin reaches further, and the errors are larger: for Se⁺ in Si, in PBEsol, 512 sites on a mesh changed the nearest Si's coupling by about 20%, and a weaker one by over a factor of two. Each PAW file was tested on a few small radicals or free ions, against all-electron X2C in PySCF in the same functional, with the coupling's operator by our own code. Each isotope below has VASP's error in a for the worst test with s-like spin, and for the worst with pure p or d spin, whose a comes from polarisation alone, where there was such a test. Those errors are percentages of the all-electron HSE06 value, and a positive one lies on the side away from zero. With p or d spin, much of r²SCAN's and PBEsol's difference from HSE06 in a is this error in the core's treatment, so b and the atoms' spins compare the functionals more fairly. The field gradients weren't tested in that way. Quadrupole couplings of B, Zn, Ga, Ge and In may be somewhat off. Searching 47 defects again, with three times the random moves, found a state that was over 0.1 eV lower at 5 of their 154 stable charges (3%), all in oxides.", "definitions": "Couplings are for H = S·A·I, with the state's whole spin S, and include the sign of the isotope's magnetic moment. The isotropic part a is the contact term. The axial part b is half of the dipolar principal value of largest size, so an axial tensor has a + 2b along its axis and a − b across it. At g = 2, 28.0 MHz splits a line by 1 mT. Vzz is the electric field gradient's principal value of largest size, and η is |Vxx − Vyy|/|Vzz|. In the methods other than HSE06, b and Vzz are from the principal values whose axes lie nearest to HSE06's. An atom's spin is the net spin, in electrons, of all the space that is nearer to it than to any other atom, so a vacancy's is shared among its neighbours. The parts by angular momentum are those within its PAW sphere, which misses much of a diffuse orbital and can take in some of a neighbour's. Places are in Å from the defect's middle. They and the axes are in the Cartesian frame of the primitive cell below. A small v is a vacancy.", "notes": ["Spin lies in the d shell of Mo. Except in high-spin d⁵ and octahedral d³, the missing orbital term can change its couplings by up to a factor of three, or even their sign."], "structure_in_HSE06": {"in_words": "One Mo lies on a 6-fold site of Ge, with 6 O at 1.92 to 1.94 Å.", "atoms_as_element_x_y_z_spin": ["Mo 0.00 0.00 0.00 0.82", "O -1.36 1.36 0.00 -0.01", "O 1.36 -1.36 0.00 -0.01", "O -0.86 -0.86 1.50 0.02", "O 0.86 0.86 1.50 0.02", "O 0.86 0.86 -1.50 0.02", "O -0.86 -0.86 -1.50 0.02"]}, "spin_on_all_atoms_by_element": {"HSE06": {"Ge": 0.05, "Mo": 0.82, "O": 0.12}, "DD-PBE0": {"Ge": 0.05, "Mo": 0.82, "O": 0.12}, "r²SCAN": {"Ge": 0.06, "Mo": 0.81, "O": 0.13}, "PBEsol": {"Ge": 0.07, "Mo": 0.76, "O": 0.17}}, "isotopes": {"⁹⁵Mo": {"I": "5/2", "γ/2π_MHz/T": -2.788, "Q_barn": -0.022, "natural_abundance_percent": 15.92, "tests_on_radicals": {"with pure d spin": {"all_electron_a_in_HSE06_MHz": 182, "VASP's_error_percent": {"HSE06": -7, "r²SCAN": -14, "PBEsol": -7}}}}, "⁷³Ge": {"I": "9/2", "γ/2π_MHz/T": -1.49, "Q_barn": -0.19, "natural_abundance_percent": 7.73, "tests_on_radicals": {"with s-like spin": {"all_electron_a_in_HSE06_MHz": -209, "VASP's_error_percent": {"HSE06": -3, "r²SCAN": -4, "PBEsol": 0}}, "with pure p spin": {"all_electron_a_in_HSE06_MHz": -60.2, "VASP's_error_percent": {"HSE06": -12, "r²SCAN": -18, "PBEsol": 1}}, "VASP's_error_in_b_in_HSE06_percent": -1}}, "¹⁷O": {"I": "5/2", "γ/2π_MHz/T": -5.774, "Q_barn": -0.0256, "natural_abundance_percent": 0.038, "tests_on_radicals": {"with s-like spin": {"all_electron_a_in_HSE06_MHz": -275, "VASP's_error_percent": {"HSE06": 3, "r²SCAN": 15, "PBEsol": 6}}, "with pure p spin": {"all_electron_a_in_HSE06_MHz": -58.8, "VASP's_error_percent": {"HSE06": 5, "r²SCAN": 69, "PBEsol": 19}}, "VASP's_error_in_b_in_HSE06_percent": 2}}}, "about_the_shells": "No symmetry was imposed on the runs. The approximate point group has those of the crystal's operations that keep the nearby atoms within 0.07 Å (0.2 Å in a flexible network, if its bonds match), and the main spins and their couplings within 15%, in HSE06 or on a mesh if one was run. Spins and tensors are averaged over it, since the supercell and its k-point often have less symmetry than the defect. Where they split like nuclei by more than that, the group found is too low. A shell is the nuclei of one element that lie about as far from the defect's middle and whose principal values match within about 5% of the largest, by symmetry or by chance. Its values are their mean, and its place, neighbours and axis are those of one of them. Only the defect's own atoms, those with the most spin and the most strongly coupled are given, and none that lies nearly as close to the defect's image in the next cell. The values are for one frozen structure, whose spin can be gathered on fewer atoms than ESR finds. A real centre that hops or tunnels between like distortions shows their average, and one on another of the host's sites may differ.", "approximate_point_group": "D2h", "shells": [{"nucleus": "⁹⁵Mo", "count": 1, "role": "the defect's own and the one with the most spin in HSE06", "place_Å": "0.00 0.00 0.00", "neighbours": "6 O at 1.92 to 1.94 Å", "spin_on_each_atom": {"HSE06": 0.823, "DD-PBE0": 0.821, "r²SCAN": 0.81, "PBEsol": 0.761}, "spin_in_its_sphere_in_HSE06": {"s": 0.005, "d": 0.776, "f": 0.002}, "isotropic_a_MHz": {"HSE06": 59.1, "DD-PBE0": 62.9, "r²SCAN": 51.1}, "core's_part_of_a_in_HSE06_MHz": 18.9, "axial_b_MHz": {"HSE06": 34.2, "DD-PBE0": 34.2, "r²SCAN": 30.9, "PBEsol": 32.2}, "principal_values_in_HSE06_MHz": [128, 31.8, 18.0], "axis_of_b_in_HSE06": "0.71 -0.71 0.00", "quadrupole_coupling_eQVzz/h_MHz": {"HSE06": -6.76, "DD-PBE0": -6.75, "r²SCAN": -6.14, "PBEsol": -5.81}, "η_in_HSE06": 0.96}, {"nucleus": "⁷³Ge", "count": 2, "place_Å": "0.00 0.00 2.94", "from_the_nearest_atom_with_the_most_spin_Å": 2.94, "neighbours": "6 O at 1.85 to 1.92 Å", "spin_on_each_atom": {"HSE06": 0.017, "DD-PBE0": 0.016, "r²SCAN": 0.019, "PBEsol": 0.021}, "spin_in_its_sphere_in_HSE06": {"s": 0.013, "p": 0.008, "d": 0.001}, "isotropic_a_MHz": {"HSE06": -44.9, "DD-PBE0": -44.8, "r²SCAN": -54.9, "PBEsol": -63.6}, "axial_b_MHz": {"HSE06": -0.91, "DD-PBE0": -0.91, "r²SCAN": -0.89, "PBEsol": -0.96}, "principal_values_in_HSE06_MHz": [-46.7, -44.1, -43.8], "axis_of_b_in_HSE06": "0.00 0.00 1.00", "quadrupole_coupling_eQVzz/h_MHz": {"HSE06": -17.3, "DD-PBE0": -17.3, "r²SCAN": -16.3, "PBEsol": -15.9}, "η_in_HSE06": 0.96}, {"nucleus": "¹⁷O", "count": 4, "place_Å": "-0.86 -0.86 -1.50", "from_the_nearest_atom_with_the_most_spin_Å": 1.94, "neighbours": "2 Ge at 1.89 to 1.94 Å and 1 Mo at 1.94 Å", "spin_on_each_atom": {"HSE06": 0.023, "DD-PBE0": 0.023, "r²SCAN": 0.023, "PBEsol": 0.027}, "spin_in_its_sphere_in_HSE06": {"s": -0.001, "p": -0.008}, "isotropic_a_MHz": {"HSE06": 5.09, "DD-PBE0": 4.97, "r²SCAN": 1.09, "PBEsol": 3.57}, "core's_part_of_a_in_HSE06_MHz": -1.15, "axial_b_MHz": {"HSE06": -3.47, "DD-PBE0": -3.45, "r²SCAN": -3.21, "PBEsol": -3.12}, "principal_values_in_HSE06_MHz": [11.2, 5.92, -1.85], "axis_of_b_in_HSE06": "0.64 0.64 -0.44", "quadrupole_coupling_eQVzz/h_MHz": {"HSE06": 3.78, "DD-PBE0": 3.77, "r²SCAN": 3.53, "PBEsol": 3.44}, "η_in_HSE06": 0.89}, {"nucleus": "⁷³Ge", "count": 4, "place_Å": "2.23 2.23 1.45", "from_the_nearest_atom_with_the_most_spin_Å": 3.47, "neighbours": "6 O at 1.87 to 1.94 Å", "spin_on_each_atom": {"HSE06": 0.005, "DD-PBE0": 0.005, "r²SCAN": 0.005, "PBEsol": 0.006}, "spin_in_its_sphere_in_HSE06": {"s": 0.002, "p": 0.003, "d": 0.001}, "isotropic_a_MHz": {"HSE06": -8.25, "DD-PBE0": -8.22, "r²SCAN": -10.6, "PBEsol": -12.2}, "axial_b_MHz": {"HSE06": -0.39, "DD-PBE0": -0.39, "r²SCAN": -0.41, "PBEsol": -0.41}, "principal_values_in_HSE06_MHz": [-9.03, -7.89, -7.83], "axis_of_b_in_HSE06": "0.70 0.70 0.13", "quadrupole_coupling_eQVzz/h_MHz": {"HSE06": 18.6, "DD-PBE0": 18.6, "r²SCAN": 17.2, "PBEsol": 16.8}, "η_in_HSE06": 0.76}, {"nucleus": "¹⁷O", "count": 4, "place_Å": "-1.35 1.35 2.88", "from_the_nearest_atom_with_the_most_spin_Å": 3.45, "neighbours": "3 Ge at 1.88 to 1.92 Å", "spin_on_each_atom": {"HSE06": 0.005, "DD-PBE0": 0.005, "r²SCAN": 0.006, "PBEsol": 0.007}, "spin_in_its_sphere_in_HSE06": {"s": 0.001, "p": 0.004}, "isotropic_a_MHz": {"HSE06": -4.4, "DD-PBE0": -4.4, "r²SCAN": -5.35, "PBEsol": -5.95}, "core's_part_of_a_in_HSE06_MHz": 0.64, "axial_b_MHz": {"HSE06": -0.97, "DD-PBE0": -0.97, "r²SCAN": -1.07, "PBEsol": -1.23}, "principal_values_in_HSE06_MHz": [-6.33, -3.64, -3.23], "axis_of_b_in_HSE06": "0.70 -0.70 -0.13", "quadrupole_coupling_eQVzz/h_MHz": {"HSE06": 8.13, "DD-PBE0": 8.12, "r²SCAN": 7.95, "PBEsol": 7.9}, "η_in_HSE06": 0.09}, {"nucleus": "¹⁷O", "count": 2, "place_Å": "-1.36 1.36 0.00", "from_the_nearest_atom_with_the_most_spin_Å": 1.92, "neighbours": "2 Ge at 1.91 to 1.92 Å and 1 Mo at 1.92 Å", "spin_on_each_atom": {"HSE06": -0.006, "DD-PBE0": -0.005, "r²SCAN": -0.007, "PBEsol": -0.004}, "spin_in_its_sphere_in_HSE06": {"s": -0.001, "p": -0.013}, "isotropic_a_MHz": {"HSE06": 2.71, "DD-PBE0": 2.65, "r²SCAN": 2.57, "PBEsol": 2.06}, "core's_part_of_a_in_HSE06_MHz": -2.09, "axial_b_MHz": {"HSE06": 1.3, "DD-PBE0": 1.28, "r²SCAN": 1.3, "PBEsol": 1.23}, "principal_values_in_HSE06_MHz": [5.32, 2.04, 0.78], "axis_of_b_in_HSE06": "0.71 0.71 0.00", "quadrupole_coupling_eQVzz/h_MHz": {"HSE06": 4.74, "DD-PBE0": 4.72, "r²SCAN": 4.49, "PBEsol": 4.39}, "η_in_HSE06": 0.3}, {"nucleus": "¹⁷O", "count": 8, "place_Å": "1.36 3.06 2.88", "from_the_nearest_atom_with_the_most_spin_Å": 4.42, "neighbours": "3 Ge at 1.87 to 1.91 Å", "spin_on_each_atom": {"HSE06": 0.001, "DD-PBE0": 0.001, "r²SCAN": 0.002, "PBEsol": 0.002}, "spin_in_its_sphere_in_HSE06": {"p": 0.001}, "isotropic_a_MHz": {"HSE06": -0.81, "DD-PBE0": -0.81, "r²SCAN": -1.04, "PBEsol": -0.98}, "core's_part_of_a_in_HSE06_MHz": 0.19, "axial_b_MHz": {"HSE06": -0.38, "DD-PBE0": -0.38, "r²SCAN": -0.43, "PBEsol": -0.51}, "principal_values_in_HSE06_MHz": [-1.57, -0.44, -0.42], "axis_of_b_in_HSE06": "-0.01 0.60 0.80", "quadrupole_coupling_eQVzz/h_MHz": {"HSE06": 8.02, "DD-PBE0": 8.01, "r²SCAN": 7.83, "PBEsol": 7.78}, "η_in_HSE06": 0.07}, {"nucleus": "¹⁷O", "count": 4, "place_Å": "-0.86 -0.86 -4.34", "from_the_nearest_atom_with_the_most_spin_Å": 4.5, "neighbours": "3 Ge at 1.85 to 1.92 Å", "spin_on_each_atom": {"HSE06": 0.002, "DD-PBE0": 0.002, "r²SCAN": 0.002, "PBEsol": 0.003}, "spin_in_its_sphere_in_HSE06": {"p": 0.001}, "isotropic_a_MHz": {"HSE06": -0.59, "DD-PBE0": -0.58, "r²SCAN": -1.09, "PBEsol": -1.35}, "core's_part_of_a_in_HSE06_MHz": 0.21, "axial_b_MHz": {"HSE06": -0.4, "DD-PBE0": -0.4, "r²SCAN": -0.47, "PBEsol": -0.51}, "principal_values_in_HSE06_MHz": [-1.39, -0.2, -0.19], "axis_of_b_in_HSE06": "0.26 0.26 0.93", "quadrupole_coupling_eQVzz/h_MHz": {"HSE06": 7.92, "DD-PBE0": 7.91, "r²SCAN": 7.73, "PBEsol": 7.69}, "η_in_HSE06": 0.11}], "agreement_between_methods": {"about": "Each is against HSE06. The overlap is 1 − Σ|s − s′|/Σ(|s| + |s′|) over all atoms, and is 1 where their spins are the same. The counts and the mean are over the shells above that have a principal value of 5 MHz or more in HSE06, and the mean is of the changes' sizes, in the principal value whose axis lies nearest to that of HSE06's largest. DD-PBE0 has nearly HSE06's share of exact exchange in this host, so their agreement is little test.", "DD-PBE0": {"overlap_of_the_atoms'_spins": 1.0, "shells_with_the_same_sign_of_a": "6 of 6", "same_strongest_shell": true, "mean_change_in_the_largest_principal_value_percent": 1}, "r²SCAN": {"overlap_of_the_atoms'_spins": 0.98, "shells_with_the_same_sign_of_a": "6 of 6", "same_strongest_shell": true, "mean_change_in_the_largest_principal_value_percent": 19}, "PBEsol": {"overlap_of_the_atoms'_spins": 0.94, "shells_with_the_same_sign_of_a": "6 of 6", "same_strongest_shell": true, "mean_change_in_the_largest_principal_value_percent": 30}}, "host_crystal": {"space_group": "P4_2/mnm", "primitive_cell_Å": ["0.0000 0.0000 2.8701", "4.4116 0.0000 0.0000", "0.0000 4.4116 0.0000"], "supercell_matrix": [[3, 0, 2], [-3, 2, 0], [-3, 0, 2]], "nearest_image_Å": 12.3}, "run_times": ["a rough start in PBEsol or PBEsol+U, an HSE06 relaxation, and the couplings in HSE06 and then in the three other methods, in VASP (144 atoms): 6,155 s on 16 vCPUs (AMD EPYC)."]}